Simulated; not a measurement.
{"series": "Single impacts of Ar at 50 eV on a monolayer of WS₂, along the normal", "what_changes": "the aim", "about": "These values are gathered from the members' own records, and the series may have further members that aren't given here. A pair of members is compared in the methods that have both. The methods disagree on it if two put it in opposite orders, each by more than any stated margin, and it's otherwise too close to tell if one is within that margin. Signs are counted likewise. A percentage is null where the mean size is within the margin. Agreement between methods doesn't show that they're right.", "quantities": [{"quantity": "the share of its energy that the projectile takes away, in %", "methods_and_checks": ["Each value is from one trajectory of a neutral atom into a slab at rest, by Born–Oppenheimer dynamics in VASP in the functional that is named. It hasn't been checked against measurements. The periodic cells are small, which can change what leaves and the damage. Such cells were tested against much larger ones with Ar, on a learned potential. Where either cell lost an atom off its top, both lost as many in about 70%. The counts of broken bonds differed by 28% of their mean. Bonds are judged by distance."], "members": [{"member": "a point 0.1 Å from the highest W atom", "note": "In r²SCAN: The Ar is reflected, and keeps 16.41 eV (32.8% of its energy). Knocked out through the back: WS. Once relaxed, the slab's remaining atoms are within 0.8 Å of their places, and no bond between them is broken or new. Its own record lists a doubt.", "r²SCAN": 32.8}, {"member": "a point 0.1 Å from the highest atom, which is S", "note": "In r²SCAN: The Ar is reflected, and keeps 0.73 eV (1.5% of its energy). Knocked out through the back: S. Once relaxed, atoms of the slab that have moved by over 1 Å: 1 S (it began level with the host's top). The furthest move is 5.90 Å. Bonds between its remaining atoms that are broken: 3 W–S. New ones: 3 W–W and 1 S–S (1.93 to 2.84 Å). Its own record lists a doubt.", "r²SCAN": 1.5, "PBEsol": 1.5, "RPBE": 2.6}, {"member": "a point 0.1 Å from the middle of the widest gap between the top atoms", "note": "In r²SCAN: The Ar goes right through the slab, and keeps 13.33 eV (26.7% of its energy). Knocked off the top: S and S₂. Once relaxed, the slab's remaining atoms are within 0.3 Å of their places, and no bond between them is broken or new.", "r²SCAN": 26.7}, {"member": "point 1 of an evenly scattered sequence", "note": "In r²SCAN: The Ar is reflected, and keeps 3.77 eV (7.5% of its energy). Knocked out through the back: S. Once relaxed, atoms of the slab that have moved by over 1 Å: 1 W and 2 S (the deepest began 1.6 Å beneath the host's top), of which 1 took a like atom's place. The furthest move is 6.26 Å. Bonds between its remaining atoms that are broken: 5 W–S. New ones: 2 W–S (2.27 to 2.28 Å). Its own record lists a doubt.", "r²SCAN": 7.5}, {"member": "point 2 of an evenly scattered sequence", "note": "In r²SCAN: The Ar is reflected, and keeps 2.63 eV (5.3% of its energy). Knocked off the top: S and S. Once relaxed, atoms of the slab that have moved by over 1 Å: 2 S (the deepest began 3.1 Å beneath the host's top), of which 1 took a like atom's place. The furthest move is 3.63 Å. Bonds between its remaining atoms that are broken: 3 W–S. New ones: 1 S–S (1.93 Å). Its own record lists a doubt.", "r²SCAN": 5.3}]}, {"quantity": "the projectile's greatest depth beneath the host's highest atom, in Å", "methods_and_checks": ["Each value is from one trajectory of a neutral atom into a slab at rest, by Born–Oppenheimer dynamics in VASP in the functional that is named. It hasn't been checked against measurements."], "members": [{"member": "a point 0.1 Å from the highest W atom", "note": "Its own record lists a doubt.", "r²SCAN": 0.18}, {"member": "a point 0.1 Å from the highest atom, which is S", "note": "Its own record lists a doubt.", "r²SCAN": -0.63, "PBEsol": -0.61, "RPBE": -0.66}, {"member": "a point 0.1 Å from the middle of the widest gap between the top atoms", "note": "It goes right through the slab."}, {"member": "point 1 of an evenly scattered sequence", "note": "Its own record lists a doubt.", "r²SCAN": -0.26}, {"member": "point 2 of an evenly scattered sequence", "note": "Its own record lists a doubt.", "r²SCAN": 0.63}]}, {"quantity": "the greatest kinetic energy of any of the slab's atoms, in eV", "methods_and_checks": ["Each value is from one trajectory of a neutral atom into a slab at rest, by Born–Oppenheimer dynamics in VASP in the functional that is named. It hasn't been checked against measurements."], "members": [{"member": "a point 0.1 Å from the highest W atom", "note": "Its own record lists a doubt.", "r²SCAN": 14.32}, {"member": "a point 0.1 Å from the highest atom, which is S", "note": "Its own record lists a doubt.", "r²SCAN": 32.47, "PBEsol": 32.99, "RPBE": 32.81}, {"member": "a point 0.1 Å from the middle of the widest gap between the top atoms", "r²SCAN": 5.67}, {"member": "point 1 of an evenly scattered sequence", "note": "Its own record lists a doubt.", "r²SCAN": 22.92}, {"member": "point 2 of an evenly scattered sequence", "note": "Its own record lists a doubt.", "r²SCAN": 8.72}]}, {"quantity": "the potential energy at the step with the greatest force on the projectile, in eV", "methods_and_checks": ["Single points in VASP on structures from one r²SCAN trajectory for each member, counted from the slab at rest and the projectile far away. All the methods share those structures, and what an impact leaves is partly chance, so their agreement doesn't make a jump between members a trend. No such energy has been checked against a measurement."], "members": [{"member": "a point 0.1 Å from the highest W atom", "note": "Its own record lists a doubt.", "r²SCAN": 38.83, "r²SCAN+rVV10": 38.63, "PBEsol": 36.99, "RPBE": 39.42}, {"member": "a point 0.1 Å from the highest atom, which is S", "note": "Its own record lists a doubt.", "r²SCAN": 23.03, "r²SCAN+rVV10": 22.85, "PBEsol": 22.16, "RPBE": 23.5, "HSE06": 23.32}, {"member": "a point 0.1 Å from the middle of the widest gap between the top atoms", "r²SCAN": 12.78, "r²SCAN+rVV10": 12.58, "PBEsol": 11.62, "RPBE": 13.1}, {"member": "point 1 of an evenly scattered sequence", "note": "Its own record lists a doubt.", "r²SCAN": 21.65, "r²SCAN+rVV10": 21.47, "PBEsol": 20.72, "RPBE": 22.17}, {"member": "point 2 of an evenly scattered sequence", "note": "Its own record lists a doubt.", "r²SCAN": 32.54, "r²SCAN+rVV10": 32.33, "PBEsol": 30.7, "RPBE": 33.11}], "agreement": {"margin": 0.2, "all methods": {"on_each_member's_sign": {"agree": 5, "disagree": 0}, "on_each_pair's_order": {"agree": 10, "disagree": 0}}, "r²SCAN+rVV10 against r²SCAN": {"on_each_member's_sign": {"agree": 5, "disagree": 0}, "on_each_pair's_order": {"agree": 10, "disagree": 0}, "mean_difference": -0.194, "mean_absolute_difference_as_percent_of_the_mean_size": 0.8, "mean_absolute_difference_in_changes_between_members_as_percent_of_their_mean_size": 0.1}, "PBEsol against r²SCAN": {"on_each_member's_sign": {"agree": 5, "disagree": 0}, "on_each_pair's_order": {"agree": 10, "disagree": 0}, "mean_difference": -1.33, "mean_absolute_difference_as_percent_of_the_mean_size": 5.2, "mean_absolute_difference_in_changes_between_members_as_percent_of_their_mean_size": 4.5}, "RPBE against r²SCAN": {"on_each_member's_sign": {"agree": 5, "disagree": 0}, "on_each_pair's_order": {"agree": 10, "disagree": 0}, "mean_difference": 0.494, "mean_absolute_difference_as_percent_of_the_mean_size": 1.9, "mean_absolute_difference_in_changes_between_members_as_percent_of_their_mean_size": 1.0}}}, {"quantity": "the lasting energy of the relaxed slab and of all that left it, in eV", "methods_and_checks": ["Single points in VASP on structures from one r²SCAN trajectory for each member, counted from the slab at rest and the projectile far away. All the methods share those structures, and what an impact leaves is partly chance, so their agreement doesn't make a jump between members a trend. No such energy has been checked against a measurement. The periodic cells are small, which can change what leaves and the damage. Such cells were tested against much larger ones with Ar, on a learned potential. Where either cell lost an atom off its top, both lost as many in about 70%. The counts of broken bonds differed by 28% of their mean. Bonds are judged by distance."], "members": [{"member": "a point 0.1 Å from the highest W atom", "note": "One k-point couples the damage to its periodic images, so each method's value includes +0.08 eV, by which a shifted 2×2 mesh changes r²SCAN's on the same structures. Its own record lists a doubt.", "r²SCAN": 14.23, "r²SCAN+rVV10": 14.81, "PBEsol": 15.36, "RPBE": 12.92}, {"member": "a point 0.1 Å from the highest atom, which is S", "note": "One k-point couples the damage to its periodic images, so each method's value includes +0.02 eV, by which a shifted 2×2 mesh changes r²SCAN's on the same structures. Its own record lists a doubt.", "r²SCAN": 9.96, "r²SCAN+rVV10": 10.27, "PBEsol": 10.63, "RPBE": 8.78}, {"member": "a point 0.1 Å from the middle of the widest gap between the top atoms", "note": "One k-point couples the damage to its periodic images, so each method's value includes +0.02 eV, by which a shifted 2×2 mesh changes r²SCAN's on the same structures.", "r²SCAN": 13.23, "r²SCAN+rVV10": 13.9, "PBEsol": 14.41, "RPBE": 11.17}, {"member": "point 1 of an evenly scattered sequence", "note": "One k-point couples the damage to its periodic images, so each method's value includes +0.01 eV, by which a shifted 2×2 mesh changes r²SCAN's on the same structures. Its own record lists a doubt.", "r²SCAN": 13.36, "r²SCAN+rVV10": 13.82, "PBEsol": 14.34, "RPBE": 12.09}, {"member": "point 2 of an evenly scattered sequence", "note": "One k-point couples the damage to its periodic images, so each method's value includes +0.02 eV, by which a shifted 2×2 mesh changes r²SCAN's on the same structures. Its own record lists a doubt.", "r²SCAN": 16.43, "r²SCAN+rVV10": 16.98, "PBEsol": 17.63, "RPBE": 14.46}], "agreement": {"margin": 0.3, "all methods": {"on_each_member's_sign": {"agree": 5, "disagree": 0}, "on_each_pair's_order": {"agree": 9, "disagree": 0, "too_close_to_tell": 1}}, "r²SCAN+rVV10 against r²SCAN": {"on_each_member's_sign": {"agree": 5, "disagree": 0}, "on_each_pair's_order": {"agree": 9, "disagree": 0, "too_close_to_tell": 1}, "mean_difference": 0.514, "mean_absolute_difference_as_percent_of_the_mean_size": 3.8, "mean_absolute_difference_in_changes_between_members_as_percent_of_their_mean_size": 6.0}, "PBEsol against r²SCAN": {"on_each_member's_sign": {"agree": 5, "disagree": 0}, "on_each_pair's_order": {"agree": 9, "disagree": 0, "too_close_to_tell": 1}, "mean_difference": 1.03, "mean_absolute_difference_as_percent_of_the_mean_size": 7.7, "mean_absolute_difference_in_changes_between_members_as_percent_of_their_mean_size": 9.0}, "RPBE against r²SCAN": {"on_each_member's_sign": {"agree": 5, "disagree": 0}, "on_each_pair's_order": {"agree": 9, "disagree": 0, "too_close_to_tell": 1}, "mean_difference": -1.56, "mean_absolute_difference_as_percent_of_the_mean_size": 11.6, "mean_absolute_difference_in_changes_between_members_as_percent_of_their_mean_size": 17.6}}}]}